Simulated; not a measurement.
{"formula": "Sr6P3N", "space_group": "R-3", "property": "electric field gradients and quadrupole couplings", "method": {"name": "r²SCAN+rVV10", "program": "dft", "known_error": "In our tests on 74 crystals, 83 quadrupole couplings of various elements lay typically 10% from the measured ones, and within 25% four times in five, though small ones can be far off."}, "notes": ["The gradients are for atoms at rest. Vzz is the tensor's principal value of largest size. A coupling is the size of eQVzz/h, for the isotope's tabulated quadrupole moment Q (Stone, IAEA, INDC(NDS)-0833, 2021). A site's number counts its element's sites in the structure's order.", "The remaining notes are on the crystal's structure and ground state.", "The gap in r²SCAN+rVV10 is typically 20 to 30% too narrow, by our tests."], "caution": "Some of these results are doubtful; see the notes after them.", "values": {"sites": {"Sr1": {"Vzz_1e21_V_per_m2": -6.9, "asymmetry": 0.52, "isotope": "87Sr", "quadrupole_coupling_size_MHz": 50.9, "highest_NQR_line_MHz": 8.29}, "Sr2": {"Vzz_1e21_V_per_m2": 12.0, "asymmetry": 0.79, "isotope": "87Sr", "quadrupole_coupling_size_MHz": 88.2, "highest_NQR_line_MHz": 13.9}, "P": {"Vzz_1e21_V_per_m2": -1.65, "asymmetry": 0.89}, "N1": {"Vzz_1e21_V_per_m2": -0.39, "asymmetry": 0.0, "Vzz_axis": "along c", "isotope": "14N", "quadrupole_coupling_size_MHz": 0.191, "highest_NQR_line_MHz": 0.143}, "N2": {"Vzz_1e21_V_per_m2": 1.82, "asymmetry": 0.0, "Vzz_axis": "along c", "isotope": "14N", "quadrupole_coupling_size_MHz": 0.9, "highest_NQR_line_MHz": 0.675}}}, "structure": {"cell": {"a": 12.554, "c": 13.721}, "sites": [["Sr", "18f", 0.0308, 0.1982, 0.4008], ["Sr", "18f", 0.0307, 0.186, 0.8943], ["P", "18f", 0.0477, 0.2708, 0.1898], ["N", "3a", 0, 0, 0], ["N", "3b", 0, 0, 0.5]], "relaxed_in": "r²SCAN+rVV10", "starting_structure": "a calculated one from the Open Quantum Materials Database"}, "ground_state": {"method": "r²SCAN+rVV10", "program": "dft", "energy_above_hull_meV_per_atom": 55, "magnetic_order": "none"}, "notes_on_the_results": {"notes": ["By Löwdin's projections, N1's p orbital along the axis of Vzz holds 1.43 electrons, and the two across it 1.41 each on average; N2's p orbital along the axis of Vzz holds 1.38 electrons, and the two across it 1.44 each on average. These counts move charge from anions to cations, so they compare only between sites with like neighbours, and to about 0.03 electron. In our tests an imbalance of under 0.2 electron followed the gradient poorly.", "Where the asymmetry is near 1, Vzz's sign and axis say little."]}, "run_times": {"this_property": ["r²SCAN+rVV10 single point with electric field gradients (20 atoms, 81 k-points): 10 s on 16 vCPUs (AMD EPYC).", "r²SCAN+rVV10 single point (20 atoms, 81 k-points): 15 s on 16 vCPUs (AMD EPYC).", "Together these used 6.7 vCPU-minutes."]}}